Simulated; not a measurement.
{"formula": "ScMgSn2", "space_group": "I4/mmm", "property": "Bader charges", "method": {"name": "r²SCAN, with Bader's analysis of the density", "program": "our DFT code", "known_error": "In our tests on over 100 crystals, our DFT code's and VASP's mean charges of an element differed by 0.01 e in the median, and by about 0.3 e at most, in perchlorates, where our DFT code's match a calculation with all the electrons."}, "notes": ["A Bader charge is not an oxidation state: in a salt it's usually smaller, and in an alloy it also counts how the atoms share the space.", "Our own script averages the atoms' charges, and gives any maximum of the density on a bond between two like atoms of a non-metal or metalloid to those atoms.", "Electrons between the atoms, as in an electride, count as an atom's unless the density has a maximum there.", "The values leave out spin–orbit coupling."], "caution": "The crystal's structure or ground state is in some doubt; see the notes after the results.", "values": {"mean_charges_e": {"Sc": 1.33, "Mg": 1.33, "Sn": -1.33}, "mean_basin_volumes_Å3": {"Sc": 13.7, "Mg": 8.6, "Sn": 34.1}}, "structure": {"cell": {"a": 4.486, "c": 8.986}, "sites": [["Sc", "2a", 0, 0, 0], ["Mg", "2b", 0, 0, 0.5], ["Sn", "4d", 0, 0.5, 0.25]], "relaxed_in": "r²SCAN", "starting_structure": "a calculated one from the Alexandria database"}, "ground_state": {"method": "r²SCAN", "program": "our DFT code", "energy_above_hull_meV_per_atom": 104, "magnetic_order": "none"}, "notes_on_the_results": {"notes": ["The remaining notes are on the crystal's structure and ground state.", "Another structure of this formula, one from Alexandria in space group P4/mmm, lies 41 meV per atom below the crystal."]}, "run_times": {"this_property": ["Our DFT code, r²SCAN single point with Bader charges (4 atoms, 2,304 k-points): 18 s on 4 vCPUs (Intel Xeon)."]}}